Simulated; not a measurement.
{"formula": "(NH4)2Mg3(SO4)3(OH)2·2H2O", "space_group": "Cmc2_1", "property": "relaxed structure and formation energy", "method": {"name": "r²SCAN+rVV10", "program": "dft", "known_error": "On layered crystals in our tests, it missed measured formation enthalpies by 0.08 eV per atom and volumes by 1.9% on average. Its competing phases and elements may have used any of our builds. Put on one zero, their energies agreed within 0.13 meV per atom in nine of ten, but about one magnetic run in fifty ended in another state."}, "notes": ["The hull is built from a list of measured and predicted phases of these elements, in the same method. Most of those were relaxed by a learned potential and then loosely by DFT, which in a few left the potential's cell as it was.", "The formation energy leaves out zero-point energy, which matters with so much hydrogen, and in our tests those of compounds rich in N–H bonds lay 0.06 to 0.19 eV per atom below their measured enthalpies.", "A label such as H1 counts that element's sites, in the structure's order.", "Our list of phases has no other structure of this formula, so none was compared.", "The gap in r²SCAN+rVV10 is typically 20 to 30% too narrow, by our tests."], "structure": {"cell": {"a": 17.955, "b": 7.447, "c": 9.773}, "sites": [["N", "8b", 0.1943, 0.0357, 0.0023], ["H", "4a", 0, 0.1958, 0.5068], ["H", "4a", 0, 0.473, 0.7565], ["H", "8b", 0.084, 0.1664, 0.7125], ["H", "8b", 0.1631, 0.2575, 0.7113], ["H", "8b", 0.1571, 0.0532, 0.5458], ["H", "8b", 0.219, 0.0207, 0.4177], ["H", "8b", 0.1677, 0.1528, 0.9777], ["H", "8b", 0.2354, 0.059, 0.0731], ["Mg", "4a", 0, 0.1984, 0.26], ["Mg", "8b", 0.085, 0.4602, 0.5432], ["S", "4a", 0, 0.1879, 0.939], ["S", "8b", 0.1725, 0.2994, 0.2694], ["O", "4a", 0, 0.0772, 0.8125], ["O", "4a", 0, 0.0707, 0.0606], ["O", "4a", 0, 0.3074, 0.4555], ["O", "4a", 0, 0.4531, 0.1753], ["O", "8b", 0.0672, 0.3026, 0.9363], ["O", "8b", 0.1136, 0.1605, 0.2592], ["O", "8b", 0.1189, 0.2325, 0.6549], ["O", "8b", 0.1605, 0.4091, 0.3931], ["O", "8b", 0.1711, 0.413, 0.1447], ["O", "8b", 0.2455, 0.209, 0.279]], "relaxed_in": "r²SCAN+rVV10", "before_relaxation": {"source": "a measured one from the Crystallography Open Database", "space_group": "Cmc2_1", "cell": {"a": 18.229, "b": 7.553, "c": 9.833}, "sites": [["N", "8b", 0.1936, 0.0421, 0], ["H", "4a", 0, 0.213, 0.4909], ["H", "4a", 0, 0.493, 0.7429], ["H", "8b", 0.088, 0.198, 0.7049], ["H", "8b", 0.1503, 0.267, 0.7059], ["H", "8b", 0.1644, 0.007, 0.5559], ["H", "8b", 0.186, 0.002, 0.4199], ["H", "8b", 0.198, 0.154, 0.9859], ["H", "8b", 0.229, 0.044, 0.0499], ["Mg", "4a", 0, 0.2005, 0.262], ["Mg", "8b", 0.084, 0.465, 0.5413], ["S", "4a", 0, 0.185, 0.9411], ["S", "8b", 0.1712, 0.3058, 0.2708], ["O", "4a", 0, 0.0699, 0.8198], ["O", "4a", 0, 0.0768, 0.0653], ["O", "4a", 0, 0.3123, 0.4556], ["O", "4a", 0, 0.4521, 0.1744], ["O", "8b", 0.0657, 0.2985, 0.936], ["O", "8b", 0.1138, 0.1674, 0.2643], ["O", "8b", 0.1191, 0.2387, 0.6532], ["O", "8b", 0.1585, 0.4192, 0.3899], ["O", "8b", 0.1692, 0.4117, 0.1447], ["O", "8b", 0.2431, 0.2211, 0.2827]]}}, "values": {"formation_energy_eV_per_atom": -1.49, "energy_above_hull_meV_per_atom": 0, "cohesive_energy_eV_per_atom": 4.19, "band_gap_eV": 5.92, "gap_is_direct": true, "least_direct_gap_eV": 5.92, "density_g_per_cm3": 2.37, "volume_Å3_per_atom": 8.6, "magnetic_order": "none", "dimensions_of_bonding": 2, "is_polar": true, "nearest_neighbours_Å": {"H–O": 0.97, "N–H": 1.02, "S–O": 1.47, "Mg–O": 2.03}, "neighbours": {"N": "4 H (2 at 1.02 and 2 at 1.03 Å)", "H1": "1 O at 0.97 Å, facing 1 O at 2.05 Å (O–H···O 164°)", "H2": "1 O at 0.97 Å, facing 2 O at 2.48 Å (O–H···O 151°)", "H3 and H4": "1 O at 0.98 Å, facing 1 O at 1.79 to 1.92 Å (O–H···O 167°)", "H5": "1 N at 1.03 Å, facing 1 O at 1.84 Å (N–H···O 161°)", "H6, H7 and H8": "1 N at 1.02 to 1.03 Å, facing 1 O at 2.01 to 2.16 Å (N–H···O 135 to 159°)", "Mg1 and Mg2": "6 O at 2.03 to 2.17 Å [MgO₆ octahedron, angles 78 to 99°]", "S1 and S2": "4 O at 1.47 to 1.49 Å", "O1, O2, O5, O6, O8 and O9": "1 S at 1.47 to 1.49 Å and 1 Mg at 2.03 to 2.17 Å", "O3 and O4": "1 H at 0.97 Å and 3 Mg at 2.07 to 2.10 Å", "O7": "2 H at 0.98 Å (107° apart) and 1 Mg at 2.11 Å", "O10": "1 S at 1.48 Å"}, "shortest_distances_of_other_pairs_Å": {"Mg–Mg": 3.05}, "lowest_mixture_of_other_formulas": [{"formula": "MgSO4·H2O", "space_group": "C2/c", "share_of_atoms": 0.474, "formation_energy_eV_per_atom": -1.841, "structure_is_from": "the Materials Project"}, {"formula": "(NH4)2SO4", "space_group": "Pna2_1", "share_of_atoms": 0.395, "formation_energy_eV_per_atom": -0.92, "structure_is_from": "the Materials Project"}, {"formula": "Mg(OH)2", "space_group": "P-3m1", "share_of_atoms": 0.132, "formation_energy_eV_per_atom": -1.908, "structure_is_from": "the Materials Project"}], "energy_above_that_mixture_meV_per_atom": -4}, "measured": ["The calculation began from the structure of COD 7041428 (Marri et al., Dalton Transactions, 2016, doi:10.1039/c6dt04142f).", "Measured: volume 8.91 Å³/atom (296 K, diffraction)."], "notes_on_the_results": {"notes": ["DFT reaches this structure both by itself and after a learned potential has taken the relaxation's first steps. No distortion of lower symmetry was looked for, except any that an order of spins or orbitals brings, so the crystal may be unstable against one.", "Through its 6 O, Mg1 shares corners with 4 Mg (Mg–O–Mg 122 to 126°) and 4 S. Through its 6 O, Mg2 shares an edge with 1 Mg, and corners with 2 Mg (Mg–O–Mg 122 to 126°) and 3 S. Through its 4 O, S1 shares corners with 4 Mg. Through its 4 O, S2 shares corners with 3 Mg. That count leaves out N.", "The strongest bonds, judged by their lengths, form layers and separate NH₄ groups, and the shortest contact between those is H–O at 1.79 Å. That joins two of one kind of part, and not parts of different kinds. Between atoms other than H it is O–O at 2.76 Å.", "The formation energy is relative to N₂ molecules, H₂ molecules, hcp Mg, orthorhombic S₈ and O₂ molecules.", "The relaxed crystal is itself among the listed phases, and the Materials Project or the COD lists a sample in its space group.", "No moments survive from a start with parallel spins.", "The band gap is direct, at Γ."]}, "run_times": {"relaxation_and_ground_state": ["The learned potential PET-MAD, first guess at the structure, which DFT may not use (76 atoms): 35 s on 4 vCPUs (AMD EPYC).", "r²SCAN+rVV10 single point (76 atoms, 3×3×3 k-mesh, spin-polarised): 37 s on 16 vCPUs (Intel Xeon).", "r²SCAN+rVV10 single point (76 atoms, 3×3×3 k-mesh, spin-polarised): 4 s on one H100 GPU.", "r²SCAN+rVV10 relaxation, 3 runs (76 atoms): from 4 s (72 k-points, 2 steps) to 7 s (3×3×3 k-mesh, 9 steps) on one H100 GPU, summing to 15 s.", "r²SCAN+rVV10 relaxation (76 atoms, 12 k-points, 9 steps): 36 s on 16 vCPUs (AMD EPYC).", "r²SCAN+rVV10 single point with band energies, 3 runs (76 atoms, 3×3×3 k-mesh): from 19 s (bands at 10 k-points) to 36 s (bands at 34 k-points) on 16 vCPUs, summing to 83 s.", "Together these used 44 vCPU-minutes and 19 s of an H100."]}}